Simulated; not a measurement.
{"material": "amorphous SiO₂/largely crystalline HfO₂ with an oxide layer of 50% Li and 50% Ti", "family": "dipole layers between amorphous silica and largely crystalline hafnia", "design": {"dopant": "Li", "codopant": "Ti", "share": 50}, "added_cations_1e14_per_cm2": {"Li": 3.63, "Ti": 3.63}, "method": "Learned potentials made this structure. NEP89 quenched the two films, and PET-MAD relaxed them, and then, with every mass set to 25 u, melted the middle of the stack at 5000 K, held it at 3200 K for 4.5 ps, cooled it to 1400 K in 9 ps and then to 100 K, and relaxed it. r²SCAN at 500 eV (PAW, Γ point, dipole correction) then relaxed it for up to 12 steps, towards 0.12 eV/Å. Atoms tagged 0 stayed where the potentials put them, and those tagged 2 moved as one body. The undoped stacks' and crystalline oxides' values were calculated beforehand in the DFT code, with the same PAW files. A threshold shift is the vacuum step of a blank, which is the same stack with a layer of HfO₂, less this stack's.", "check_against_measurements": "This method missed its check: for six elements, differences between mean shifts were 0.32 V off, where 0.25 was allowed and predicting no change gives 0.44. That supports a large change's direction, and not its size. The other quantities are unchecked. No measured shift was compared for Li. Measured with Ti alone, in other stacks: about +0.25 V for 1 nm of its oxide (Maeng et al., Applied Physics Letters 96, 082905, 2010).", "limits": "There is no silicon channel, gate metal or fixed charge, and the layer was put at the interface by hand. The potentials have no explicit long-range electrostatics. PET-MAD's energies favour large dipoles more than r²SCAN's do, so it probably exaggerates differences between layers. The slab's free faces can set its gap. The melt's height is fixed by an assumed volume for each oxide, which the added thickness mostly repeats.", "note": "This is one small glass. Its step scatters from glass to glass by 0.6 to 1.2 V, depending on the layer, so only the mean of many is a prediction. A state's shares are as the DFT code divides it among the atoms, and another division would give other shares.", "zero_of_the_shifts": "The blank only adds HfO₂ to HfO₂, which should shift nothing, yet its vacuum step lies 0.26 ± 0.05 V from that of the stack with no layer, for an unknown cause. So the zero of these shifts is unsure by about that much, and those from the blank were mostly more negative than the measured ones.", "threshold_shift_of_all_cells_V": {"mean": -0.652, "standard_error": 0.075, "cells": 128, "mean_from_the_stack_with_no_layer": -0.387}, "r2SCAN": {"vacuum_step_hafnia_less_silica_eV": -1.392, "slab_gap_eV": 2.899, "highest_filled_state_shares": {"O": 0.95, "Si": 0.03, "Hf": 0.01, "Ti": 0.01, "Li": 0.01}, "lowest_empty_state_shares": {"O": 0.19, "Si": 0.0, "Hf": 0.03, "Ti": 0.77, "Li": 0.0}, "threshold_shift_V": -0.226, "largest_force_left_eV_per_angstrom": 0.09, "dopants": {"Li": {"effective_coordination_number": 3.24, "oxygen_bond_angstrom": 2.004, "share_of_its_oxygens_on_Si": 0.69, "share_of_its_oxygens_on_Hf": 0.62}, "Ti": {"effective_coordination_number": 4.6, "oxygen_bond_angstrom": 1.9, "share_of_its_oxygens_on_Si": 0.39, "share_of_its_oxygens_on_Hf": 0.56}}, "Si_O_Si_bridges": 41, "oxygens_on_one_Si": 14, "O_O_bonds": 0}, "structure_from_the_learned_potentials": {"cell_angstrom": [10.5, 10.5, 29.0], "elements": "O O O O O O Si Si O Si Si O Si Si O O O Si O O O O O Si O Si O O O O O O Si O O Si Si Si O Si O O O O Si O O O Si O O Si Si Si O Si O O O Si O Si O O O Si O O O Si O O O Hf O Hf O O Hf O O O O O Hf Hf O O O O O O Hf O Hf O O O O Hf O O O O O O Hf Hf Hf Hf O O Hf O O O Hf Hf O O O Hf O O O Hf Hf Hf O Hf O O O Hf Hf O O Hf O O O O O Hf O O Ti O O Li O O O Ti Ti O O Li Ti Li Li O", "tags": "010010110101110000001111100001100101110110010101000011100010001111111111211221122212122212112112111122211112121122222122212122222121121112112111111111111111111111", "positions_angstrom": [[6.141, 8.973, 7.775], [1.414, 6.375, 12.269], [9.391, 1.949, 9.534], [10.166, 5.298, 6.728], [1.083, 7.834, 10.308], [6.963, 2.756, 8.887], [8.308, 3.218, 9.67], [0.021, 6.967, 16.076], [1.742, 6.793, 5.956], [4.258, 8.877, 11.007], [8.683, 5.002, 7.335], [8.941, 0.191, 11.615], [7.184, 2.998, 12.617], [3.138, 9.748, 13.522], [5.403, 3.307, 6.929], [3.148, 7.397, 8.133], [1.824, 9.548, 8.458], [3.17, 6.574, 6.729], [3.683, 3.306, 8.907], [4.172, 9.455, 9.524], [3.645, 8.303, 14.051], [5.424, 9.882, 11.566], [9.459, 6.61, 11.196], [3.715, 3.412, 10.61], [4.53, 7.27, 10.861], [0.199, 6.823, 6.479], [8.494, 9.266, 7.051], [4.538, 7.1, 6.0], [6.724, 8.22, 5.479], [2.886, 5.049, 13.898], [3.464, 2.329, 19.323], [7.877, 6.436, 7.113], [0.592, 8.653, 9.045], [2.352, 3.898, 11.408], [10.077, 9.801, 9.528], [9.035, 0.402, 10.002], [0.331, 7.362, 11.642], [5.769, 4.551, 14.786], [7.638, 0.006, 9.289], [7.984, 6.686, 11.878], [3.638, 7.64, 16.594], [3.407, 5.007, 6.98], [8.854, 4.558, 8.908], [5.311, 4.307, 17.979], [5.357, 8.448, 6.418], [9.353, 6.515, 15.064], [4.016, 9.436, 6.76], [2.055, 4.783, 17.816], [8.147, 7.855, 6.269], [7.968, 3.675, 6.649], [6.979, 1.038, 6.941], [7.304, 10.127, 7.762], [5.072, 0.885, 12.089], [5.358, 5.924, 10.361], [8.454, 2.862, 13.597], [4.506, 4.257, 7.896], [0.11, 7.644, 7.881], [5.345, 5.358, 8.809], [7.804, 8.255, 12.408], [3.329, 9.028, 8.208], [9.567, 7.525, 5.501], [6.842, 2.643, 7.277], [7.818, 3.487, 11.186], [4.209, 1.942, 11.175], [4.226, 0.537, 13.481], [8.92, 9.423, 12.691], [4.748, 4.598, 11.066], [1.998, 10.312, 14.516], [6.877, 6.292, 10.767], [1.839, 4.859, 12.679], [10.365, 8.637, 12.568], [10.257, 1.077, 15.651], [10.465, 3.442, 23.519], [10.453, 9.112, 18.26], [0.003, 5.208, 19.783], [10.463, 10.132, 21.994], [5.214, 9.014, 21.706], [1.524, 2.319, 17.617], [5.267, 5.832, 19.329], [5.213, 6.292, 21.507], [5.214, 3.763, 21.697], [6.962, 3.443, 23.516], [3.495, 4.955, 19.959], [8.713, 9.018, 21.701], [5.114, 0.997, 19.194], [6.963, 4.881, 21.987], [10.466, 6.248, 23.459], [10.461, 0.999, 23.47], [7.038, 5.09, 19.972], [1.712, 9.013, 21.702], [1.751, 10.323, 17.621], [8.901, 8.078, 19.016], [1.713, 7.54, 23.09], [10.319, 8.564, 16.37], [3.548, 3.138, 17.318], [8.714, 3.768, 21.705], [7.935, 5.722, 13.15], [6.899, 2.211, 18.889], [4.685, 1.507, 17.309], [7.13, 8.988, 18.171], [5.221, 1.042, 21.51], [8.713, 6.295, 21.504], [3.46, 8.688, 23.521], [7.035, 10.314, 19.838], [3.808, 7.286, 19.275], [5.164, 6.046, 14.836], [3.346, 8.826, 18.126], [1.713, 2.294, 23.095], [8.621, 1.32, 19.451], [5.213, 7.542, 23.093], [5.212, 9.624, 18.206], [6.012, 3.882, 13.315], [10.466, 4.879, 21.987], [3.464, 6.246, 23.463], [1.718, 6.29, 21.505], [10.462, 8.69, 23.518], [3.463, 10.127, 21.992], [9.259, 4.59, 14.361], [6.963, 6.249, 23.462], [6.964, 8.691, 23.519], [8.714, 1.047, 21.51], [1.721, 1.241, 19.356], [1.715, 3.76, 21.701], [1.486, 6.642, 15.478], [3.465, 3.44, 23.518], [3.464, 4.878, 21.988], [8.713, 7.545, 23.089], [5.215, 2.295, 23.092], [3.466, 0.998, 23.462], [0.13, 3.964, 17.823], [1.71, 1.04, 21.512], [1.485, 7.99, 18.823], [7.328, 9.361, 16.24], [6.964, 10.133, 21.994], [8.63, 6.06, 19.173], [8.849, 0.04, 17.856], [3.316, 10.324, 19.793], [8.714, 2.294, 23.096], [8.428, 4.251, 17.95], [10.245, 2.468, 19.28], [6.968, 1.0, 23.47], [7.514, 1.843, 16.258], [6.7, 7.026, 18.372], [1.951, 6.102, 19.362], [8.689, 10.24, 14.058], [2.959, 9.347, 11.923], [1.496, 0.942, 15.958], [4.946, 3.48, 15.679], [10.21, 6.187, 17.532], [7.423, 6.954, 14.766], [10.336, 3.902, 15.897], [0.025, 10.434, 19.859], [0.464, 4.21, 13.299], [8.42, 0.313, 15.887], [6.927, 3.41, 17.206], [7.247, 4.556, 15.578], [2.613, 2.337, 15.504], [1.598, 3.96, 14.982], [3.352, 6.797, 14.991], [4.425, 1.762, 15.018], [9.662, 1.437, 13.621], [6.491, 1.544, 12.424]]}, "structure_after_r2SCAN": {"cell_angstrom": [10.5, 10.5, 29.0], "elements": "O O O O O O Si Si O Si Si O Si Si O O O Si O O O O O Si O Si O O O O O O Si O O Si Si Si O Si O O O O Si O O O Si O O Si Si Si O Si O O O Si O Si O O O Si O O O Si O O O Hf O Hf O O Hf O O O O O Hf Hf O O O O O O Hf O Hf O O O O Hf O O O O O O Hf Hf Hf Hf O O Hf O O O Hf Hf O O O Hf O O O Hf Hf Hf O Hf O O O Hf Hf O O Hf O O O O O Hf O O Ti O O Li O O O Ti Ti O O Li Ti Li Li O", "tags": "010010110101110000001111100001100101110110010101000011100010001111111111211221122212122212112112111122211112121122222122212122222121121112112111111111111111111111", "positions_angstrom": [[6.141, 8.973, 7.775], [1.537, 6.259, 12.22], [9.391, 1.949, 9.534], [10.166, 5.298, 6.728], [1.146, 7.79, 10.258], [6.963, 2.756, 8.887], [8.325, 3.211, 9.66], [0.602, 6.461, 16.193], [1.742, 6.793, 5.956], [4.418, 8.775, 10.943], [8.683, 5.002, 7.335], [8.967, 0.077, 11.616], [7.426, 2.857, 12.628], [3.539, 9.416, 13.526], [5.403, 3.307, 6.929], [3.148, 7.397, 8.133], [1.824, 9.548, 8.458], [3.17, 6.574, 6.729], [3.683, 3.306, 8.907], [4.172, 9.455, 9.524], [4.193, 7.98, 13.896], [5.62, 9.781, 11.428], [9.575, 6.498, 11.159], [3.835, 3.305, 10.588], [4.7, 7.187, 10.775], [0.199, 6.823, 6.479], [8.494, 9.266, 7.051], [4.538, 7.1, 6.0], [6.724, 8.22, 5.479], [3.301, 4.979, 13.644], [4.044, 1.786, 19.391], [7.877, 6.436, 7.113], [0.592, 8.653, 9.045], [2.467, 3.794, 11.343], [10.077, 9.801, 9.528], [9.035, 0.393, 10.011], [0.453, 7.243, 11.59], [6.123, 4.242, 14.957], [7.638, 0.006, 9.289], [8.165, 6.501, 11.974], [3.884, 7.552, 16.431], [3.407, 5.007, 6.98], [8.854, 4.558, 8.908], [5.922, 3.723, 18.013], [5.357, 8.448, 6.418], [9.804, 6.128, 15.288], [4.016, 9.436, 6.76], [2.637, 4.253, 17.844], [8.147, 7.855, 6.269], [7.968, 3.675, 6.649], [6.979, 1.038, 6.941], [7.304, 10.127, 7.762], [5.256, 0.761, 12.005], [5.491, 5.802, 10.391], [8.755, 2.645, 13.524], [4.506, 4.257, 7.896], [0.11, 7.644, 7.881], [5.345, 5.358, 8.809], [7.961, 8.085, 12.484], [3.329, 9.028, 8.208], [9.567, 7.525, 5.501], [6.842, 2.643, 7.277], [7.93, 3.452, 11.198], [4.339, 1.825, 11.142], [4.497, 0.304, 13.418], [9.062, 9.286, 12.648], [4.907, 4.446, 11.062], [2.454, 9.833, 14.633], [6.991, 6.098, 10.927], [2.069, 4.773, 12.624], [10.511, 8.528, 12.513], [10.711, 0.578, 15.73], [11.09, 2.856, 23.573], [11.068, 8.571, 18.356], [0.621, 4.625, 19.846], [11.089, 9.546, 22.048], [5.839, 8.428, 21.761], [2.086, 1.81, 17.686], [5.881, 5.242, 19.378], [5.838, 5.706, 21.562], [5.84, 3.176, 21.752], [7.587, 2.857, 23.571], [4.102, 4.411, 20.013], [9.339, 8.431, 21.755], [5.686, 0.476, 19.207], [7.589, 4.295, 22.042], [11.091, 5.662, 23.513], [11.087, 0.413, 23.525], [7.658, 4.507, 20.03], [2.338, 8.426, 21.756], [2.29, 9.851, 17.741], [9.51, 7.537, 19.103], [2.338, 6.954, 23.145], [11.025, 8.066, 16.46], [4.065, 2.646, 17.344], [9.34, 3.181, 21.759], [8.335, 5.586, 13.279], [7.49, 1.654, 18.979], [5.219, 1.018, 17.327], [7.73, 8.416, 18.228], [5.846, 0.455, 21.564], [9.339, 5.709, 21.559], [4.086, 8.102, 23.575], [7.651, 9.728, 19.902], [4.435, 6.633, 19.017], [5.527, 5.739, 15.108], [3.915, 8.351, 18.167], [2.339, 1.707, 23.15], [9.219, 0.73, 19.523], [5.838, 6.955, 23.148], [5.821, 9.1, 18.234], [6.346, 3.768, 13.414], [11.091, 4.293, 22.042], [4.089, 5.66, 23.517], [2.343, 5.703, 21.559], [11.087, 8.104, 23.572], [4.089, 9.54, 22.047], [9.596, 4.292, 14.452], [7.588, 5.663, 23.516], [7.589, 8.104, 23.574], [9.34, 0.461, 21.564], [2.305, 0.719, 19.426], [2.341, 3.174, 21.755], [1.996, 5.991, 15.547], [4.09, 2.854, 23.572], [4.09, 4.292, 22.042], [9.338, 6.959, 23.144], [5.84, 1.709, 23.146], [4.091, 0.412, 23.516], [0.698, 3.434, 17.834], [2.335, 0.454, 21.567], [2.101, 7.482, 18.984], [8.012, 8.701, 16.274], [7.589, 9.546, 22.049], [9.254, 5.537, 19.297], [9.418, -0.531, 17.921], [3.932, 9.782, 19.854], [9.339, 1.708, 23.15], [9.044, 3.743, 18.038], [10.799, 1.914, 19.299], [7.593, 0.414, 23.524], [8.077, 1.349, 16.38], [7.322, 6.467, 18.475], [2.558, 5.558, 19.394], [8.951, 10.034, 14.076], [3.166, 9.141, 11.949], [1.976, 0.472, 16.036], [5.089, 3.2, 15.627], [10.838, 5.676, 17.654], [8.178, 7.125, 14.932], [10.735, 3.454, 15.924], [0.61, 9.897, 19.938], [0.8, 4.073, 13.384], [8.955, -0.177, 15.97], [7.57, 2.908, 17.372], [7.594, 4.051, 15.727], [2.964, 1.899, 15.508], [2.072, 3.748, 14.98], [3.811, 6.498, 14.912], [4.699, 1.535, 14.833], [9.92, 1.21, 13.764], [6.652, 1.455, 12.371]]}, "run_times": ["melt and quench of 2 cells with the learned potential PET-MAD, 64 runs (162 atoms): 2,114 to 5,623 s each on 4 vCPUs (AMD EPYC, Intel Xeon).", "r²SCAN relaxation, 128 runs (162 atoms): 72 to 1,006 s each on 16 vCPUs (AMD EPYC, Intel Xeon).", "HSE06 single point, 4 runs (162 atoms): 407 to 1,090 s each on 16 vCPUs (AMD EPYC, Intel Xeon)."]}